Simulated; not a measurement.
{"material": "TiN on AlP(110)", "family": "semiconductors under one contact", "design": {"semiconductor": "AlP", "face": "(110)", "contact": "TiN"}, "name": "TiN on AlP(110)", "semiconductor": "AlP", "semiconductor_face": "(110)", "contact": "TiN", "contact_structure": "rock salt", "contact_space_group": "Fm-3m", "spin": "none, so any magnetic order is left out", "terminating_element": null, "segregated_element": null, "method": "Periodic cells of alternating semiconductor and contact, each with two interfaces and its own orientation of the contact, which takes the strain. The learned potential PET-MAD chose each cell's endings and arrangement. Our DFT code then relaxed all but the semiconductor's middle in r²SCAN (PAW, 480 eV). A barrier joins r²SCAN's Fermi level to the bulk's HSE06 band edges through the electrostatic potential in that middle, with spin–orbit coupling in the valence edge. It and the interface energy are means of the cell's two interfaces. The interface energy is against the bulk semiconductor and the strained contact, whose strain energy is the learned potential's, at the chemical potentials given, which are in the middle of any range that is left free, and against the pure element for any added atoms. That with no reservoir has each cell at the potentials that favour it least, of those that the two crystals allow. A relaxation has settled once its forces are under 0.12 eV/Å and the next step promises under 0.03 eV, or once they are under 0.35 eV/Å and two steps have gained under 0.03 eV.", "check_against_measurements": {"summary": "The calculated electron barriers were compared with 84 published values, for cleanly laid metals and a few silicides on 16 semiconductors, and their difference between two semiconductors under one contact was 0.42 eV off (root mean square), or 0.38 eV without two partly finished cases. Diamond, SiC, GaN and ZnO were then set aside, as their barriers had been 0.6 to 1.2 eV off in separate checks of changing the contact, and on the other eleven it was 0.30 eV off, against 0.58 eV for predicting none, with barriers that were 0.16 eV too low on average, and nearly 0.4 eV on ZnS, ZnTe and CdTe. The difference between two contacts on one III–V crystal was worse than predicting none, and so was that between two nitrides or other such compounds on Si or Ge. On Ge, counting a later comparison, six of the seven contacts that were calculated under 0.35 eV measure 0.49 to 0.60. The ordered alloys, InAs, GaSb, AlSb, AlP, BP, BAs, BeTe, CdSe, the polar faces of CdS, compound contacts on any of these but Si and Ge, hole barriers, interface energies and the effect of changing the face are unchecked.", "properties": {"electron barrier": {"bar": "missed, with an error in a change of 0.42 eV, against a bar of 0.40 and 1.50 for predicting no change, once two partly finished cases are counted", "least_change_taken_as_resolved": "0.45 eV"}}, "failed": {"a barrier's change between two contacts on one III–V crystal": "an error in a change of 0.22 eV, against a bar of 0.40 and 0.17 for predicting no change", "a barrier's change between two nitrides or other such compounds on Si or Ge": "an error in a change of 0.36 eV, against a bar of 0.40 and 0.26 for predicting no change"}}, "notes": ["every interface is clean and at 0 K; the search lets the outer 3 to 4 Å of each crystal mix, which for a reactive metal can take up most or all of the contact, as that may be only 11 Å thick", "the search is short and can miss the lowest arrangement, and the barriers have no image lowering or band bending", "the k-mesh is shifted to leave out the zone's centre, so states at a band's very edge aren't sampled; a negative barrier means that the Fermi level lies in the band, and its size is rough", "VASP supplied the band edges' small steps from the k-mesh to the true extrema, and the spin–orbit shift"], "electron_barrier_eV": 0.38, "hole_barrier_eV": 1.88, "hse06_band_gap_eV": 2.26, "interface_energy_J_per_m2": 2.17, "interface_energy_with_no_reservoir_J_per_m2": 2.83, "values_are": "means over the cells", "cells_without_a_result": 0, "barrier_standard_error_eV": 0.07, "barrier_standard_error_is": "from the 0.14 eV by which such a contact's cells usually scatter", "chemical_potentials_against_the_elements_eV": {"Al": -0.75, "P": -0.75, "Ti": -1.95, "N": -1.95}, "cells": [{"contact_face": "(100)", "contact_strains_percent": [2.2, -3.6], "area_angstrom2": 105.9, "formula": "Al75N84P75Ti84", "electron_barrier_eV": 0.31, "hole_barrier_eV": 1.95, "interface_energy_J_per_m2": 2.17, "k_mesh": [4, 2, 1], "largest_force_eV_per_angstrom": 0.076, "relaxation_settled": true, "thickest_mixed_layer_angstrom": 0.0, "contact_atoms": 168, "contact_atoms_over_3.6_angstrom_from_the_semiconductors": 128, "structure_from_the_learned_potential": {"lattice_angstrom": [[-7.738, 5.472, 0.0], [-3.869, -10.944, 0.0], [0.962, -6.412, 45.541]], "species": ["N", "N", "N", "N", "N", "Ti", "N", "Ti", "N", "Ti", "Ti", "N", "Ti", "N", "N", "Ti", "Ti", "Ti", "Ti", "N", "Ti", "Ti", "N", "Ti", "Ti", "Ti", "Ti", "Ti", "Ti", "Ti", "Ti", "N", "Ti", "Ti", "N", "N", "N", "Ti", "N", "N", "Ti", "N", "N", "Ti", "N", "N", "N", "N", "Al", "P", "P", "P", "P", "P", "Al", "Al", "Al", "Al", "P", "Al", "Al", "Al", "Al", "Al", "P", "P", "P", "P", "P", "P", "Al", "P", "P", "P", "Al", "Al", "Al", "Al", "Al", "Al", "Al", "Al", "Al", "P", "P", "P", "P", "P", "Al", "P", "Al", "P", "Al", "P", "Al", "P", "Al", "P", "Al", "P", "Al", "P", "Al", "P", "Al", "P", "Al", "P", "Al", "P", "Al", "P", "Al", "P", "Al", "P", "Al", "P", "Al", "P", "Al", "P", "Al", "P", "Al", "P", "Al", "P", "Al", "P", "Al", "P", "Al", "P", "Al", "P", "Al", "P", "Al", "P", "Al", "P", "Al", "P", "Al", "P", "Al", "P", "Al", "P", "Al", "P", "Al", "P", "Al", "P", "Al", "P", "P", "P", "P", "P", "P", "Al", "Al", "Al", "Al", "Al", "Al", "Al", "Al", "Al", "P", "P", "P", "Al", "P", "P", "P", "P", "P", "P", "Al", "Al", "Al", "Al", "Al", "P", "Al", "Al", "Al", "Al", "P", "P", "P", "P", "P", "Al", "N", "N", "N", "N", "Ti", "N", "Ti", "N", "N", "N", "Ti", "N", "N", "N", "Ti", "Ti", "N", "Ti", "Ti", "Ti", "Ti", "Ti", "Ti", "Ti", "Ti", "N", "Ti", "Ti", "N", "Ti", "Ti", "Ti", "Ti", "N", "N", "Ti", "N", "Ti", "Ti", "N", "Ti", "N", "Ti", "N", "N", "N", "N", "N", "N", "N", "N", "N", "N", "N", "N", "N", "N", "N", "N", "N", "Ti", "Ti", "Ti", "Ti", "Ti", "Ti", "Ti", "Ti", "Ti", "Ti", "Ti", "Ti", "N", "N", "N", "N", "N", "N", "N", "N", "N", "N", "N", "N", "Ti", "Ti", "Ti", "Ti", "Ti", "Ti", "Ti", "Ti", "Ti", "Ti", "Ti", "Ti", "N", "N", "N", "N", "N", "N", "N", "N", "N", "N", "N", "N", "Ti", "Ti", "Ti", "Ti", "Ti", "Ti", "Ti", "Ti", "Ti", "Ti", "Ti", "Ti"], "cartesian_positions_angstrom": [[-3.821, -6.69, -18.52], [-4.79, -0.306, -18.518], [-7.689, 0.606, -18.522], [-3.826, 2.444, -18.511], [-6.72, -5.777, -18.507], [-5.766, 1.537, -18.565], [-8.668, -2.131, -18.504], [-7.692, 5.188, -18.602], [-2.84, -3.948, -18.491], [-5.754, -7.616, -18.538], [-9.627, -0.293, -18.545], [-1.882, -1.209, -18.478], [-2.841, 0.612, -18.53], [-5.756, -3.044, -18.478], [-6.73, 3.369, -18.476], [-4.776, -4.838, -18.532], [-8.654, 2.451, -18.529], [-6.721, -1.237, -18.528], [-7.706, -3.955, -18.518], [-4.793, -9.437, -18.459], [-3.825, -2.143, -18.514], [-10.618, -3.076, -18.509], [-9.642, -4.864, -18.447], [-8.683, -6.658, -18.504], [-3.812, -6.684, -16.549], [-4.807, -0.299, -16.528], [-7.683, 0.604, -16.527], [-6.708, -5.778, -16.517], [-3.841, 2.442, -16.507], [-8.661, -2.116, -16.502], [-1.925, -1.232, -16.462], [-5.763, 1.531, -16.482], [-6.707, 3.325, -16.447], [-2.806, -3.954, -16.416], [-2.9, 0.602, -16.405], [-8.626, 2.44, -16.415], [-10.625, -3.022, -16.398], [-5.751, -3.053, -16.386], [-7.682, -3.949, -16.388], [-4.763, -4.88, -16.392], [-4.885, -9.383, -16.35], [-9.618, -0.318, -16.387], [-5.759, -7.58, -16.375], [-9.565, -4.811, -16.317], [-6.727, -1.214, -16.333], [-3.806, -2.118, -16.325], [-8.646, -6.678, -16.319], [-7.724, 5.132, -15.795], [-7.702, 5.487, -13.847], [-9.615, -4.095, -13.656], [-1.997, -4.017, -13.653], [-1.852, 1.467, -13.637], [-5.805, -3.956, -13.634], [-5.822, 1.521, -13.608], [-3.842, 0.402, -13.099], [-7.703, -5.166, -13.038], [-3.903, -5.121, -13.014], [-7.754, 0.392, -12.999], [-7.726, 4.141, -11.792], [-9.676, -2.781, -11.684], [-1.92, -2.678, -11.668], [-5.745, -8.256, -11.632], [-5.802, -2.703, -11.608], [-5.831, 2.747, -11.586], [-3.871, -1.344, -11.578], [-7.692, -6.914, -11.55], [-7.76, -1.393, -11.552], [-3.85, -6.877, -11.546], [-9.66, -4.118, -9.728], [-1.924, -4.065, -9.72], [-7.732, 5.455, -9.762], [-1.92, 1.357, -9.688], [-5.789, -4.096, -9.689], [-5.81, 1.38, -9.658], [-7.719, -5.484, -9.623], [-3.871, 0.021, -9.606], [-3.845, -5.454, -9.607], [-7.746, 0.014, -9.602], [-9.671, -2.757, -7.753], [-5.791, -8.213, -7.737], [-1.923, -2.72, -7.746], [-5.801, -2.732, -7.729], [-5.807, 2.743, -7.718], [-7.73, 4.118, -7.797], [-3.868, -1.371, -7.719], [-3.855, -6.847, -7.723], [-7.744, -1.379, -7.719], [-7.728, -6.85, -7.718], [-3.867, 0.009, -5.788], [-5.798, -4.107, -5.812], [-7.734, -5.468, -5.79], [-5.806, 1.366, -5.804], [-7.738, 5.463, -5.818], [-1.93, -4.095, -5.822], [-3.861, -5.466, -5.788], [-1.927, 1.366, -5.812], [-7.742, 0.005, -5.787], [-9.673, -4.112, -5.818], [-5.804, -8.208, -3.869], [-3.869, -1.368, -3.869], [-5.804, -2.736, -3.869], [-7.738, -6.84, -3.869], [-9.673, -2.736, -3.869], [-7.738, 4.104, -3.869], [-1.935, -2.736, -3.869], [-3.869, -6.84, -3.869], [-5.804, 2.736, -3.869], [-7.738, -1.368, -3.869], [-3.869, -5.472, -1.935], [-1.935, 1.368, -1.935], [-3.869, 0.0, -1.935], [-5.804, -4.104, -1.935], [-7.738, 0.0, -1.935], [-9.673, -4.104, -1.935], [-7.738, 5.472, -1.935], [-1.935, -4.104, -1.935], [-7.738, -5.472, -1.935], [-5.804, 1.368, -1.935], [-1.935, -2.736, 0.0], [-3.869, -6.84, 0.0], [-5.804, -8.208, 0.0], [-3.869, -1.368, 0.0], [-5.804, 2.736, 0.0], [-7.738, -1.368, 0.0], [-9.673, -2.736, 0.0], [-7.738, 4.104, 0.0], [-5.804, -2.736, 0.0], [-7.738, -6.84, 0.0], [-7.738, 5.472, 1.935], [-1.935, -4.104, 1.935], [-3.869, -5.472, 1.935], [-1.935, 1.368, 1.935], [-7.738, -5.472, 1.935], [-5.804, 1.368, 1.935], [-7.738, 0.0, 1.935], [-9.673, -4.104, 1.935], [-3.869, 0.0, 1.935], [-5.804, -4.104, 1.935], [-9.673, -2.736, 3.869], [-7.738, 4.104, 3.869], [-1.935, -2.736, 3.869], [-3.869, -6.84, 3.869], [-5.804, -2.736, 3.869], [-7.738, -6.84, 3.869], [-5.804, 2.736, 3.869], [-7.738, -1.368, 3.869], [-5.804, -8.208, 3.869], [-3.869, -1.368, 3.869], [-7.747, -0.001, 5.79], [-9.679, -4.116, 5.816], [-7.744, 5.459, 5.82], [-1.935, -4.1, 5.82], [-3.873, 0.004, 5.79], [-5.802, -4.112, 5.81], [-7.739, -5.472, 5.792], [-5.812, 1.362, 5.803], [-3.865, -5.47, 5.791], [-1.934, 1.361, 5.811], [-7.739, -6.86, 7.717], [-7.754, -1.388, 7.72], [-3.865, -6.857, 7.721], [-3.879, -1.381, 7.719], [-7.74, 4.108, 7.794], [-5.818, 2.733, 7.72], [-5.812, -2.744, 7.731], [-1.934, -2.73, 7.748], [-5.802, -8.223, 7.738], [-9.681, -2.768, 7.754], [-7.763, 0.002, 9.605], [-3.862, -5.469, 9.609], [-3.887, 0.007, 9.609], [-7.735, -5.501, 9.626], [-5.826, 1.366, 9.657], [-5.807, -4.11, 9.69], [-1.935, 1.342, 9.685], [-7.748, 5.439, 9.763], [-1.943, -4.078, 9.72], [-9.676, -4.133, 9.726], [-3.874, -6.897, 11.543], [-7.782, -1.411, 11.551], [-7.714, -6.936, 11.55], [-3.896, -1.358, 11.581], [-5.856, 2.729, 11.587], [-5.825, -2.72, 11.61], [-5.766, -8.278, 11.632], [-1.944, -2.693, 11.669], [-9.7, -2.799, 11.684], [-7.748, 4.124, 11.791], [-7.78, 0.378, 12.992], [-3.925, -5.138, 13.006], [-7.723, -5.18, 13.026], [-3.868, 0.393, 13.094], [-5.851, 1.508, 13.616], [-5.825, -3.975, 13.636], [-1.874, 1.446, 13.639], [-2.022, -4.035, 13.654], [-9.634, -4.114, 13.656], [-7.722, 5.463, 13.851], [-7.733, 5.11, 15.803], [-8.654, -6.706, 16.316], [-3.816, -2.146, 16.325], [-6.734, -1.242, 16.332], [-9.578, -4.84, 16.317], [-5.767, -7.607, 16.376], [-4.89, -9.412, 16.358], [-9.626, -0.344, 16.383], [-4.771, -4.907, 16.389], [-7.692, -3.977, 16.387], [-5.762, -3.08, 16.384], [-10.634, -3.049, 16.398], [-8.634, 2.411, 16.412], [-2.908, 0.574, 16.407], [-2.814, -3.981, 16.414], [-6.714, 3.296, 16.44], [-5.768, 1.501, 16.482], [-1.934, -1.26, 16.462], [-8.672, -2.145, 16.5], [-3.848, 2.413, 16.504], [-6.717, -5.806, 16.514], [-7.689, 0.575, 16.524], [-4.812, -0.328, 16.53], [-3.821, -6.711, 16.546], [-8.693, -6.688, 18.499], [-9.649, -4.891, 18.446], [-10.625, -3.103, 18.51], [-3.833, -2.172, 18.513], [-4.802, -9.464, 18.46], [-7.714, -3.983, 18.516], [-6.73, -1.266, 18.526], [-8.66, 2.422, 18.527], [-4.785, -4.867, 18.527], [-6.737, 3.34, 18.472], [-5.764, -3.072, 18.474], [-2.85, 0.583, 18.531], [-1.891, -1.238, 18.477], [-9.635, -0.322, 18.541], [-5.763, -7.644, 18.536], [-2.848, -3.976, 18.487], [-7.699, 5.159, 18.591], [-8.677, -2.159, 18.5], [-5.774, 1.508, 18.564], [-6.729, -5.806, 18.502], [-3.834, 2.415, 18.509], [-7.697, 0.577, 18.519], [-4.799, -0.334, 18.518], [-3.83, -6.718, 18.517], [-5.766, -7.624, 20.661], [-10.603, -3.068, 20.652], [-7.7, -3.978, 20.654], [-2.865, 0.582, 20.661], [-7.701, 5.143, 20.643], [-8.668, -6.711, 20.643], [-3.831, -2.155, 20.654], [-8.667, 2.408, 20.66], [-5.765, 1.493, 20.677], [-4.797, -4.89, 20.655], [-9.633, -0.331, 20.664], [-6.732, -1.245, 20.664], [-1.902, -1.241, 20.605], [-6.73, 3.32, 20.608], [-3.832, 2.41, 20.62], [-2.867, -3.976, 20.612], [-7.702, 0.582, 20.626], [-4.802, -0.332, 20.625], [-3.831, -6.712, 20.621], [-8.666, -2.154, 20.613], [-5.765, -3.065, 20.605], [-4.805, -9.445, 20.606], [-9.635, -4.887, 20.597], [-6.735, -5.798, 20.612], [-4.797, -9.45, 22.768], [-9.633, -4.889, 22.761], [-6.732, -5.802, 22.763], [-1.896, -1.242, 22.766], [-6.731, 3.318, 22.764], [-3.83, 2.406, 22.772], [-2.862, -3.977, 22.767], [-7.699, 0.582, 22.778], [-4.796, -0.331, 22.781], [-3.829, -6.716, 22.768], [-8.667, -2.155, 22.773], [-5.764, -3.066, 22.768], [-8.669, 2.409, 22.773], [-5.765, 1.496, 22.776], [-2.865, 0.584, 22.773], [-9.636, -0.329, 22.772], [-6.733, -1.241, 22.785], [-3.831, -2.151, 22.773], [-10.602, -3.065, 22.77], [-7.702, -3.976, 22.766], [-4.798, -4.888, 22.765], [-7.7, 5.144, 22.757], [-8.667, -6.711, 22.766], [-5.766, -7.625, 22.772], [-7.697, 5.143, 24.873], [-8.666, -6.714, 24.871], [-5.763, -7.628, 24.881], [-8.666, 2.409, 24.878], [-5.765, 1.493, 24.891], [-2.86, 0.582, 24.884], [-9.634, -0.33, 24.882], [-6.732, -1.24, 24.893], [-3.829, -2.151, 24.892], [-10.6, -3.067, 24.885], [-7.698, -3.975, 24.877], [-4.796, -4.889, 24.864], [-7.706, 0.589, 24.937], [-4.796, -0.326, 24.944], [-1.897, -1.238, 24.929], [-8.671, -2.153, 24.938], [-5.761, -3.063, 24.932], [-2.862, -3.972, 24.922], [-9.636, -4.887, 24.928], [-6.734, -5.801, 24.915], [-3.832, -6.716, 24.919], [-6.732, 3.321, 24.92], [-3.828, 2.407, 24.929], [-4.795, -9.448, 24.936]]}, "structure_relaxed_in_r2scan": {"lattice_angstrom": [[-7.738, 5.472, 0.0], [-3.869, -10.944, 0.0], [0.951, -6.403, 45.478]], "species": ["N", "N", "N", "N", "N", "Ti", "N", "Ti", "N", "Ti", "Ti", "N", "Ti", "N", "N", "Ti", "Ti", "Ti", "Ti", "N", "Ti", "Ti", "N", "Ti", "Ti", "Ti", "Ti", "Ti", "Ti", "Ti", "Ti", "N", "Ti", "Ti", "N", "N", "N", "Ti", "N", "N", "Ti", "N", "N", "Ti", "N", "N", "N", "N", "Al", "P", "P", "P", "P", "P", "Al", "Al", "Al", "Al", "P", "Al", "Al", "Al", "Al", "Al", "P", "P", "P", "P", "P", "P", "Al", "P", "P", "P", "Al", "Al", "Al", "Al", "Al", "Al", "Al", "Al", "Al", "P", "P", "P", "P", "P", "Al", "P", "Al", "P", "Al", "P", "Al", "P", "Al", "P", "Al", "P", "Al", "P", "Al", "P", "Al", "P", "Al", "P", "Al", "P", "Al", "P", "Al", "P", "Al", "P", "Al", "P", "Al", "P", "Al", "P", "Al", "P", "Al", "P", "Al", "P", "Al", "P", "Al", "P", "Al", "P", "Al", "P", "Al", "P", "Al", "P", "Al", "P", "Al", "P", "Al", "P", "Al", "P", "Al", "P", "Al", "P", "Al", "P", "Al", "P", "Al", "P", "P", "P", "P", "P", "P", "Al", "Al", "Al", "Al", "Al", "Al", "Al", "Al", "Al", "P", "P", "P", "Al", "P", "P", "P", "P", "P", "P", "Al", "Al", "Al", "Al", "Al", "P", "Al", "Al", "Al", "Al", "P", "P", "P", "P", "P", "Al", "N", "N", "N", "N", "Ti", "N", "Ti", "N", "N", "N", "Ti", "N", "N", "N", "Ti", "Ti", "N", "Ti", "Ti", "Ti", "Ti", "Ti", "Ti", "Ti", "Ti", "N", "Ti", "Ti", "N", "Ti", "Ti", "Ti", "Ti", "N", "N", "Ti", "N", "Ti", "Ti", "N", "Ti", "N", "Ti", "N", "N", "N", "N", "N", "N", "N", "N", "N", "N", "N", "N", "N", "N", "N", "N", "N", "Ti", "Ti", "Ti", "Ti", "Ti", "Ti", "Ti", "Ti", "Ti", "Ti", "Ti", "Ti", "N", "N", "N", "N", "N", "N", "N", "N", "N", "N", "N", "N", "Ti", "Ti", "Ti", "Ti", "Ti", "Ti", "Ti", "Ti", "Ti", "Ti", "Ti", "Ti", "N", "N", "N", "N", "N", "N", "N", "N", "N", "N", "N", "N", "Ti", "Ti", "Ti", "Ti", "Ti", "Ti", "Ti", "Ti", "Ti", "Ti", "Ti", "Ti"], "cartesian_positions_angstrom": [[-3.806, -6.695, -18.476], [-4.778, -0.316, -18.477], [-7.681, 0.593, -18.482], [-3.816, 2.428, -18.478], [-6.709, -5.785, -18.473], [-5.762, 1.526, -18.521], [-8.659, -2.137, -18.462], [-7.673, 5.169, -18.574], [-2.832, -3.962, -18.466], [-5.734, -7.624, -18.51], [-9.61, -0.306, -18.496], [-1.87, -1.22, -18.451], [-2.83, 0.588, -18.487], [-5.748, -3.051, -18.459], [-6.717, 3.351, -18.452], [-4.771, -4.837, -18.496], [-8.651, 2.445, -18.489], [-6.703, -1.254, -18.491], [-7.699, -3.961, -18.485], [-4.782, -9.444, -18.45], [-3.802, -2.153, -18.474], [-10.598, -3.095, -18.477], [-9.626, -4.875, -18.436], [-8.667, -6.668, -18.466], [-3.793, -6.691, -16.489], [-4.797, -0.3, -16.47], [-7.692, 0.596, -16.47], [-6.703, -5.799, -16.474], [-3.815, 2.426, -16.461], [-8.651, -2.125, -16.439], [-1.909, -1.245, -16.427], [-5.746, 1.514, -16.468], [-6.676, 3.308, -16.404], [-2.797, -3.968, -16.368], [-2.874, 0.589, -16.386], [-8.614, 2.433, -16.403], [-10.617, -3.038, -16.396], [-5.741, -3.068, -16.353], [-7.672, -3.958, -16.39], [-4.763, -4.886, -16.391], [-4.877, -9.385, -16.352], [-9.611, -0.328, -16.361], [-5.746, -7.592, -16.374], [-9.544, -4.816, -16.327], [-6.705, -1.222, -16.307], [-3.8, -2.132, -16.316], [-8.638, -6.695, -16.28], [-7.735, 5.109, -15.709], [-7.717, 5.536, -13.831], [-9.631, -4.044, -13.663], [-2.008, -4.021, -13.676], [-1.882, 1.492, -13.657], [-5.828, -3.981, -13.682], [-5.858, 1.53, -13.636], [-3.868, 0.393, -13.217], [-7.735, -5.162, -13.085], [-3.913, -5.158, -13.129], [-7.774, 0.359, -13.12], [-7.746, 4.158, -11.794], [-9.678, -2.762, -11.694], [-1.93, -2.698, -11.709], [-5.775, -8.25, -11.655], [-5.807, -2.721, -11.66], [-5.864, 2.731, -11.617], [-3.882, -1.337, -11.641], [-7.73, -6.902, -11.57], [-7.757, -1.379, -11.589], [-3.871, -6.864, -11.571], [-9.674, -4.101, -9.721], [-1.935, -4.061, -9.729], [-7.74, 5.464, -9.783], [-1.932, 1.365, -9.691], [-5.804, -4.088, -9.704], [-5.819, 1.381, -9.666], [-7.737, -5.474, -9.66], [-3.879, 0.016, -9.675], [-3.857, -5.449, -9.654], [-7.755, 0.016, -9.651], [-9.68, -2.75, -7.762], [-5.799, -8.213, -7.752], [-1.928, -2.723, -7.767], [-5.806, -2.732, -7.752], [-5.814, 2.744, -7.736], [-7.737, 4.125, -7.796], [-3.872, -1.363, -7.746], [-3.867, -6.836, -7.737], [-7.75, -1.372, -7.736], [-7.736, -6.842, -7.731], [-3.87, 0.004, -5.807], [-5.803, -4.098, -5.812], [-7.738, -5.467, -5.802], [-5.808, 1.371, -5.804], [-7.74, 5.466, -5.827], [-1.933, -4.091, -5.82], [-3.866, -5.466, -5.802], [-1.933, 1.37, -5.81], [-7.743, 0.003, -5.803], [-9.677, -4.104, -5.814], [-5.804, -8.208, -3.869], [-3.869, -1.368, -3.869], [-5.804, -2.736, -3.869], [-7.738, -6.84, -3.869], [-9.673, -2.736, -3.869], [-7.738, 4.104, -3.869], [-1.935, -2.736, -3.869], [-3.869, -6.84, -3.869], [-5.804, 2.736, -3.869], [-7.738, -1.368, -3.869], [-3.869, -5.472, -1.935], [-1.935, 1.368, -1.935], [-3.869, 0.0, -1.935], [-5.804, -4.104, -1.935], [-7.738, 0.0, -1.935], [-9.673, -4.104, -1.935], [-7.738, 5.472, -1.935], [-1.935, -4.104, -1.935], [-7.738, -5.472, -1.935], [-5.804, 1.368, -1.935], [-1.935, -2.736, 0.0], [-3.869, -6.84, 0.0], [-5.804, -8.208, 0.0], [-3.869, -1.368, 0.0], [-5.804, 2.736, 0.0], [-7.738, -1.368, 0.0], [-9.673, -2.736, 0.0], [-7.738, 4.104, 0.0], [-5.804, -2.736, 0.0], [-7.738, -6.84, 0.0], [-7.738, 5.472, 1.935], [-1.935, -4.104, 1.935], [-3.869, -5.472, 1.935], [-1.935, 1.368, 1.935], [-7.738, -5.472, 1.935], [-5.804, 1.368, 1.935], [-7.738, 0.0, 1.935], [-9.673, -4.104, 1.935], [-3.869, 0.0, 1.935], [-5.804, -4.104, 1.935], [-9.673, -2.736, 3.869], [-7.738, 4.104, 3.869], [-1.935, -2.736, 3.869], [-3.869, -6.84, 3.869], [-5.804, -2.736, 3.869], [-7.738, -6.84, 3.869], [-5.804, 2.736, 3.869], [-7.738, -1.368, 3.869], [-5.804, -8.208, 3.869], [-3.869, -1.368, 3.869], [-7.747, 0.001, 5.805], [-9.68, -4.106, 5.814], [-7.744, 5.464, 5.829], [-1.936, -4.093, 5.821], [-3.873, 0.002, 5.808], [-5.806, -4.1, 5.812], [-7.741, -5.469, 5.804], [-5.811, 1.369, 5.804], [-3.869, -5.468, 5.804], [-1.936, 1.369, 5.811], [-7.742, -6.846, 7.733], [-7.756, -1.377, 7.737], [-3.873, -6.841, 7.738], [-3.878, -1.367, 7.748], [-7.743, 4.121, 7.798], [-5.82, 2.739, 7.739], [-5.812, -2.736, 7.755], [-1.934, -2.728, 7.77], [-5.806, -8.218, 7.756], [-9.686, -2.754, 7.766], [-7.763, 0.01, 9.655], [-3.866, -5.456, 9.656], [-3.888, 0.01, 9.678], [-7.744, -5.48, 9.663], [-5.828, 1.375, 9.669], [-5.812, -4.093, 9.708], [-1.941, 1.359, 9.696], [-7.749, 5.457, 9.786], [-1.944, -4.067, 9.733], [-9.683, -4.107, 9.725], [-3.882, -6.873, 11.574], [-7.768, -1.385, 11.594], [-7.739, -6.91, 11.574], [-3.894, -1.343, 11.645], [-5.874, 2.723, 11.622], [-5.818, -2.727, 11.666], [-5.786, -8.26, 11.664], [-1.941, -2.705, 11.715], [-9.689, -2.771, 11.701], [-7.755, 4.15, 11.798], [-7.785, 0.351, 13.13], [-3.925, -5.162, 13.127], [-7.748, -5.168, 13.089], [-3.881, 0.387, 13.222], [-5.869, 1.526, 13.644], [-5.84, -3.99, 13.688], [-1.892, 1.479, 13.667], [-2.021, -4.029, 13.683], [-9.642, -4.052, 13.674], [-7.726, 5.521, 13.84], [-7.746, 5.082, 15.718], [-8.652, -6.718, 16.297], [-3.815, -2.155, 16.33], [-6.719, -1.244, 16.32], [-9.559, -4.838, 16.343], [-5.76, -7.614, 16.385], [-4.887, -9.409, 16.365], [-9.623, -0.35, 16.374], [-4.776, -4.908, 16.403], [-7.687, -3.982, 16.405], [-5.751, -3.087, 16.368], [-10.634, -3.062, 16.406], [-8.629, 2.409, 16.423], [-2.887, 0.565, 16.399], [-2.813, -3.992, 16.38], [-6.691, 3.283, 16.416], [-5.763, 1.491, 16.484], [-1.92, -1.264, 16.442], [-8.665, -2.149, 16.456], [-3.826, 2.403, 16.476], [-6.715, -5.821, 16.486], [-7.704, 0.567, 16.486], [-4.81, -0.324, 16.486], [-3.806, -6.718, 16.502], [-8.68, -6.691, 18.479], [-9.637, -4.897, 18.45], [-10.609, -3.114, 18.492], [-3.814, -2.176, 18.488], [-4.795, -9.465, 18.469], [-7.711, -3.984, 18.503], [-6.718, -1.278, 18.504], [-8.663, 2.422, 18.508], [-4.785, -4.861, 18.508], [-6.732, 3.331, 18.464], [-5.76, -3.073, 18.475], [-2.846, 0.567, 18.503], [-1.882, -1.241, 18.465], [-9.632, -0.327, 18.51], [-5.749, -7.646, 18.518], [-2.844, -3.983, 18.479], [-7.688, 5.149, 18.586], [-8.672, -2.158, 18.479], [-5.773, 1.508, 18.541], [-6.724, -5.808, 18.486], [-3.829, 2.407, 18.495], [-7.696, 0.571, 18.496], [-4.793, -0.338, 18.493], [-3.822, -6.717, 18.492], [-5.764, -7.624, 20.634], [-10.592, -3.066, 20.627], [-7.692, -3.981, 20.626], [-2.867, 0.579, 20.627], [-7.697, 5.14, 20.608], [-8.659, -6.716, 20.618], [-3.828, -2.156, 20.625], [-8.665, 2.401, 20.632], [-5.758, 1.484, 20.648], [-4.792, -4.897, 20.624], [-9.63, -0.335, 20.629], [-6.728, -1.243, 20.634], [-1.901, -1.244, 20.604], [-6.716, 3.306, 20.621], [-3.822, 2.403, 20.633], [-2.86, -3.986, 20.643], [-7.702, 0.576, 20.627], [-4.803, -0.334, 20.629], [-3.821, -6.721, 20.636], [-8.655, -2.153, 20.618], [-5.757, -3.069, 20.624], [-4.808, -9.442, 20.618], [-9.628, -4.889, 20.61], [-6.726, -5.806, 20.618], [-4.795, -9.452, 22.745], [-9.628, -4.892, 22.742], [-6.73, -5.806, 22.745], [-1.896, -1.247, 22.748], [-6.727, 3.316, 22.746], [-3.828, 2.404, 22.747], [-2.858, -3.98, 22.749], [-7.698, 0.58, 22.749], [-4.792, -0.331, 22.752], [-3.826, -6.717, 22.746], [-8.666, -2.159, 22.747], [-5.76, -3.066, 22.748], [-8.666, 2.408, 22.75], [-5.762, 1.491, 22.746], [-2.856, 0.578, 22.75], [-9.628, -0.338, 22.745], [-6.725, -1.249, 22.762], [-3.831, -2.157, 22.748], [-10.6, -3.079, 22.746], [-7.696, -3.973, 22.744], [-4.794, -4.885, 22.742], [-7.697, 5.142, 22.733], [-8.666, -6.714, 22.747], [-5.761, -7.633, 22.75], [-7.694, 5.136, 24.856], [-8.664, -6.716, 24.862], [-5.763, -7.627, 24.87], [-8.667, 2.41, 24.858], [-5.76, 1.494, 24.869], [-2.855, 0.579, 24.868], [-9.637, -0.331, 24.867], [-6.731, -1.244, 24.884], [-3.824, -2.154, 24.874], [-10.6, -3.068, 24.869], [-7.701, -3.983, 24.862], [-4.79, -4.897, 24.848], [-7.709, 0.59, 24.878], [-4.79, -0.33, 24.882], [-1.892, -1.243, 24.884], [-8.675, -2.159, 24.886], [-5.753, -3.08, 24.877], [-2.854, -3.977, 24.857], [-9.628, -4.894, 24.862], [-6.736, -5.802, 24.866], [-3.837, -6.717, 24.858], [-6.728, 3.315, 24.863], [-3.821, 2.406, 24.86], [-4.789, -9.454, 24.869]]}}, {"contact_face": "(111)", "contact_strains_percent": [2.9, -3.5], "area_angstrom2": 84.7, "formula": "Al60N55P62Ti66", "electron_barrier_eV": 0.44, "hole_barrier_eV": 1.82, "interface_energy_J_per_m2": 2.12, "k_mesh": [4, 2, 1], "largest_force_eV_per_angstrom": 0.115, "relaxation_settled": true, "thickest_mixed_layer_angstrom": 0.0, "contact_atoms": 121, "contact_atoms_over_3.6_angstrom_from_the_semiconductors": 78, "structure_from_the_learned_potential": {"lattice_angstrom": [[7.738, 0.0, 0.0], [0.0, 10.944, 0.0], [2.041, 0.272, 43.813]], "species": ["Ti", "Ti", "Ti", "Ti", "Ti", "Ti", "Ti", "Ti", "Ti", "Ti", "Ti", "N", "N", "N", "N", "N", "N", "N", "N", "N", "N", "N", "Ti", "Ti", "Ti", "Ti", "Ti", "Ti", "Ti", "Ti", "Ti", "Ti", "Ti", "P", "P", "P", "P", "P", "Al", "Al", "Al", "Al", "Al", "Al", "Al", "Al", "P", "P", "P", "P", "P", "P", "Al", "P", "Al", "P", "Al", "Al", "Al", "Al", "Al", "Al", "P", "P", "P", "P", "Al", "P", "Al", "P", "Al", "P", "Al", "P", "Al", "P", "Al", "P", "Al", "P", "Al", "P", "Al", "P", "Al", "P", "Al", "P", "Al", "P", "Al", "P", "Al", "P", "Al", "P", "Al", "P", "Al", "P", "Al", "P", "Al", "P", "Al", "P", "Al", "P", "Al", "P", "Al", "P", "Al", "P", "Al", "P", "Al", "P", "Al", "P", "Al", "P", "P", "P", "P", "P", "Al", "Al", "Al", "Al", "Al", "Al", "P", "Al", "Al", "P", "P", "P", "P", "P", "P", "P", "Al", "Al", "Al", "Al", "Al", "Al", "Al", "Al", "P", "P", "P", "P", "P", "Ti", "Ti", "Ti", "Ti", "Ti", "Ti", "Ti", "Ti", "Ti", "Ti", "Ti", "N", "N", "N", "N", "N", "N", "N", "N", "N", "N", "N", "Ti", "Ti", "Ti", "Ti", "Ti", "Ti", "Ti", "Ti", "Ti", "Ti", "Ti", "N", "N", "N", "N", "N", "N", "N", "N", "N", "N", "N", "Ti", "Ti", "Ti", "Ti", "Ti", "Ti", "Ti", "Ti", "Ti", "Ti", "Ti", "N", "N", "N", "N", "N", "N", "N", "N", "N", "N", "N", "Ti", "Ti", "Ti", "Ti", "Ti", "Ti", "Ti", "Ti", "Ti", "Ti", "Ti", "N", "N", "N", "N", "N", "N", "N", "N", "N", "N", "N"], "cartesian_positions_angstrom": [[5.666, 11.096, -18.254], [2.852, 10.069, -18.224], [0.071, 9.061, -18.22], [0.746, 1.161, -18.202], [3.574, 2.13, -18.19], [1.458, 4.118, -18.178], [7.085, 6.112, -18.175], [4.973, 8.071, -18.179], [2.188, 7.112, -18.167], [4.291, 5.128, -18.152], [6.391, 3.14, -18.158], [6.142, 9.395, -17.048], [1.21, 10.394, -17.044], [1.9, 2.446, -17.011], [3.999, 0.468, -17.017], [7.542, 4.448, -16.958], [6.841, 1.498, -16.965], [0.52, 7.443, -16.956], [3.324, 8.396, -16.957], [2.651, 5.454, -16.947], [4.744, 3.462, -16.944], [5.442, 6.446, -16.931], [7.248, 10.716, -16.0], [4.484, 9.79, -15.964], [1.005, 5.805, -15.877], [3.068, 3.752, -15.854], [2.304, 0.754, -15.866], [5.208, 1.76, -15.82], [6.604, 7.785, -15.785], [1.694, 8.772, -15.768], [5.907, 4.792, -15.73], [0.298, 2.851, -15.686], [3.78, 6.749, -15.668], [5.738, 10.832, -14.125], [6.203, 2.971, -13.979], [2.322, 2.274, -13.949], [1.86, 7.041, -13.876], [5.638, 6.836, -13.706], [0.239, 9.778, -13.732], [4.063, 4.916, -13.648], [3.357, 10.568, -13.654], [7.587, 5.242, -13.572], [2.021, 2.859, -11.656], [5.672, 8.115, -11.646], [5.918, 2.954, -11.609], [1.884, 7.989, -11.601], [3.709, 9.478, -11.589], [7.701, 9.341, -11.494], [0.133, 4.261, -11.462], [3.927, 4.205, -11.449], [5.812, 1.351, -9.831], [1.928, 1.372, -9.795], [3.849, 10.939, -9.715], [5.802, 6.863, -9.638], [7.743, 10.934, -9.712], [1.974, 6.823, -9.575], [0.025, 5.542, -9.53], [3.902, 5.505, -9.517], [5.808, 2.681, -7.79], [1.923, 2.708, -7.776], [5.814, 8.254, -7.724], [1.957, 8.266, -7.709], [3.889, 9.628, -7.743], [0.013, 9.614, -7.746], [7.725, 4.068, -7.708], [3.877, 4.043, -7.699], [0.005, 0.009, -5.789], [5.805, 6.846, -5.818], [-0.001, 5.471, -5.79], [5.812, 1.366, -5.819], [3.875, 0.016, -5.787], [1.939, 6.843, -5.815], [3.873, 5.467, -5.791], [1.936, 1.369, -5.82], [1.935, 2.736, -3.869], [0.0, 9.576, -3.869], [1.935, 8.208, -3.869], [0.0, 4.104, -3.869], [5.804, 2.736, -3.869], [3.869, 9.576, -3.869], [5.804, 8.208, -3.869], [3.869, 4.104, -3.869], [3.869, 5.472, -1.935], [1.935, 1.368, -1.935], [3.869, 10.944, -1.935], [1.935, 6.84, -1.935], [0.0, 5.472, -1.935], [5.804, 1.368, -1.935], [0.0, 10.944, -1.935], [5.804, 6.84, -1.935], [5.804, 8.208, 0.0], [3.869, 4.104, 0.0], [5.804, 2.736, 0.0], [3.869, 9.576, 0.0], [1.935, 8.208, 0.0], [0.0, 4.104, 0.0], [1.935, 2.736, 0.0], [0.0, 9.576, 0.0], [0.0, 0.0, 1.935], [5.804, 6.84, 1.935], [0.0, 5.472, 1.935], [5.804, 1.368, 1.935], [3.869, 0.0, 1.935], [1.935, 6.84, 1.935], [3.869, 5.472, 1.935], [1.935, 1.368, 1.935], [1.935, 2.736, 3.869], [0.0, 9.576, 3.869], [1.935, 8.208, 3.869], [0.0, 4.104, 3.869], [5.804, 2.736, 3.869], [3.869, 9.576, 3.869], [5.804, 8.208, 3.869], [3.869, 4.104, 3.869], [3.863, 5.468, 5.791], [1.935, 1.364, 5.818], [3.865, 0.006, 5.79], [1.93, 6.843, 5.821], [-0.001, 5.466, 5.791], [5.798, 1.367, 5.819], [-0.002, 0.013, 5.789], [5.802, 6.84, 5.812], [0.003, 4.044, 7.697], [3.848, 4.061, 7.706], [3.862, 9.606, 7.741], [0.001, 9.615, 7.738], [5.805, 8.257, 7.709], [1.927, 8.242, 7.736], [5.789, 2.704, 7.777], [1.93, 2.676, 7.789], [0.012, 5.502, 9.521], [3.862, 5.538, 9.527], [5.819, 6.81, 9.57], [3.858, 10.922, 9.706], [7.712, 10.915, 9.715], [1.917, 6.867, 9.666], [5.787, 1.344, 9.78], [1.919, 1.341, 9.824], [3.931, 4.218, 11.434], [7.719, 4.187, 11.442], [3.872, 9.36, 11.509], [7.618, 9.452, 11.595], [5.77, 7.988, 11.587], [1.975, 2.935, 11.612], [5.814, 2.83, 11.636], [1.853, 8.106, 11.703], [7.652, 5.121, 13.571], [3.71, 5.074, 13.592], [7.309, 10.514, 13.679], [4.338, 9.867, 13.72], [1.774, 6.733, 13.73], [5.717, 7.027, 13.843], [2.151, 2.893, 13.972], [5.966, 2.332, 13.965], [1.972, 10.403, 14.151], [4.068, 2.818, 15.686], [7.62, 6.734, 15.708], [1.965, 4.776, 15.701], [2.694, 7.818, 15.764], [5.566, 8.738, 15.798], [6.154, 0.739, 15.818], [1.287, 1.655, 15.817], [6.911, 3.721, 15.821], [4.833, 5.778, 15.867], [3.388, 10.708, 16.024], [0.589, 9.767, 16.023], [3.149, 6.105, 16.917], [5.26, 4.081, 16.926], [7.367, 2.078, 16.952], [1.058, 8.051, 16.963], [2.432, 3.099, 16.956], [4.55, 1.146, 16.983], [0.345, 5.097, 16.964], [5.992, 7.085, 17.001], [3.877, 9.057, 17.036], [6.648, 10.063, 17.066], [1.741, 11.058, 17.135], [1.508, 6.407, 18.153], [5.703, 2.435, 18.164], [3.605, 4.426, 18.151], [0.792, 3.424, 18.166], [4.31, 7.404, 18.184], [7.128, 8.368, 18.2], [6.433, 5.412, 18.176], [2.912, 1.47, 18.223], [5.023, 10.393, 18.247], [0.065, 0.472, 18.25], [2.208, 9.366, 18.268], [2.66, 7.708, 19.444], [7.59, 6.723, 19.433], [4.77, 5.735, 19.422], [3.36, 10.726, 19.474], [0.54, 9.717, 19.468], [5.474, 8.715, 19.452], [4.065, 2.779, 19.435], [1.248, 1.784, 19.454], [6.161, 0.787, 19.464], [1.955, 4.744, 19.416], [6.879, 3.754, 19.425], [1.701, 11.052, 20.708], [6.625, 10.051, 20.704], [3.813, 9.048, 20.703], [2.406, 3.098, 20.69], [7.325, 2.105, 20.699], [4.513, 1.109, 20.703], [3.11, 6.063, 20.684], [0.297, 5.074, 20.683], [5.219, 4.085, 20.684], [1.001, 8.047, 20.698], [5.924, 7.054, 20.688], [2.149, 9.373, 21.909], [7.075, 8.375, 21.905], [4.264, 7.379, 21.906], [2.852, 1.431, 21.916], [0.037, 0.431, 21.914], [4.963, 10.375, 21.912], [3.559, 4.409, 21.909], [0.744, 3.418, 21.91], [5.666, 2.427, 21.915], [1.448, 6.386, 21.906], [6.373, 5.397, 21.906], [1.185, 1.756, 23.124], [6.112, 0.758, 23.123], [3.295, 10.699, 23.121], [1.892, 4.734, 23.129], [6.818, 3.744, 23.132], [4.002, 2.752, 23.128], [2.597, 7.704, 23.121], [7.52, 6.713, 23.127], [4.708, 5.723, 23.129], [0.483, 9.699, 23.12], [5.412, 8.701, 23.122], [1.643, 11.024, 24.358], [6.565, 10.018, 24.358], [3.76, 9.019, 24.359], [2.343, 3.083, 24.378], [7.274, 2.094, 24.375], [4.452, 1.082, 24.37], [3.053, 6.055, 24.386], [0.241, 5.064, 24.389], [5.165, 4.074, 24.389], [0.938, 8.027, 24.371], [5.867, 7.037, 24.381]]}, "structure_relaxed_in_r2scan": {"lattice_angstrom": [[7.738, 0.0, 0.0], [0.0, 10.944, 0.0], [2.072, 0.288, 43.83]], "species": ["Ti", "Ti", "Ti", "Ti", "Ti", "Ti", "Ti", "Ti", "Ti", "Ti", "Ti", "N", "N", "N", "N", "N", "N", "N", "N", "N", "N", "N", "Ti", "Ti", "Ti", "Ti", "Ti", "Ti", "Ti", "Ti", "Ti", "Ti", "Ti", "P", "P", "P", "P", "P", "Al", "Al", "Al", "Al", "Al", "Al", "Al", "Al", "P", "P", "P", "P", "P", "P", "Al", "P", "Al", "P", "Al", "Al", "Al", "Al", "Al", "Al", "P", "P", "P", "P", "Al", "P", "Al", "P", "Al", "P", "Al", "P", "Al", "P", "Al", "P", "Al", "P", "Al", "P", "Al", "P", "Al", "P", "Al", "P", "Al", "P", "Al", "P", "Al", "P", "Al", "P", "Al", "P", "Al", "P", "Al", "P", "Al", "P", "Al", "P", "Al", "P", "Al", "P", "Al", "P", "Al", "P", "Al", "P", "Al", "P", "Al", "P", "Al", "P", "P", "P", "P", "P", "Al", "Al", "Al", "Al", "Al", "Al", "P", "Al", "Al", "P", "P", "P", "P", "P", "P", "P", "Al", "Al", "Al", "Al", "Al", "Al", "Al", "Al", "P", "P", "P", "P", "P", "Ti", "Ti", "Ti", "Ti", "Ti", "Ti", "Ti", "Ti", "Ti", "Ti", "Ti", "N", "N", "N", "N", "N", "N", "N", "N", "N", "N", "N", "Ti", "Ti", "Ti", "Ti", "Ti", "Ti", "Ti", "Ti", "Ti", "Ti", "Ti", "N", "N", "N", "N", "N", "N", "N", "N", "N", "N", "N", "Ti", "Ti", "Ti", "Ti", "Ti", "Ti", "Ti", "Ti", "Ti", "Ti", "Ti", "N", "N", "N", "N", "N", "N", "N", "N", "N", "N", "N", "Ti", "Ti", "Ti", "Ti", "Ti", "Ti", "Ti", "Ti", "Ti", "Ti", "Ti", "N", "N", "N", "N", "N", "N", "N", "N", "N", "N", "N"], "cartesian_positions_angstrom": [[5.685, 11.082, -18.269], [2.863, 10.096, -18.234], [0.072, 9.069, -18.229], [0.778, 1.178, -18.218], [3.587, 2.119, -18.225], [1.489, 4.118, -18.195], [7.114, 6.106, -18.197], [4.997, 8.103, -18.214], [2.199, 7.122, -18.197], [4.301, 5.146, -18.163], [6.401, 3.141, -18.193], [6.159, 9.401, -17.046], [1.223, 10.403, -17.037], [1.923, 2.447, -17.014], [4.014, 0.466, -17.031], [7.556, 4.454, -16.983], [6.861, 1.504, -16.994], [0.535, 7.448, -16.976], [3.335, 8.414, -16.984], [2.661, 5.452, -16.964], [4.752, 3.481, -16.978], [5.455, 6.453, -16.966], [7.261, 10.721, -16.003], [4.508, 9.794, -15.974], [1.03, 5.814, -15.883], [3.086, 3.728, -15.849], [2.327, 0.784, -15.868], [5.228, 1.768, -15.87], [6.61, 7.768, -15.843], [1.724, 8.772, -15.754], [5.932, 4.812, -15.745], [0.294, 2.862, -15.762], [3.78, 6.786, -15.733], [5.705, 10.91, -14.098], [6.193, 2.994, -14.011], [2.279, 2.244, -13.946], [1.905, 7.053, -13.865], [5.659, 6.856, -13.738], [0.203, 9.772, -13.745], [3.898, 5.126, -13.608], [3.323, 10.43, -13.694], [7.602, 5.197, -13.598], [2.01, 2.841, -11.667], [5.664, 8.104, -11.668], [5.912, 2.935, -11.654], [1.877, 7.967, -11.602], [3.7, 9.457, -11.582], [7.693, 9.323, -11.502], [0.117, 4.247, -11.467], [3.92, 4.193, -11.471], [5.8, 1.354, -9.84], [1.916, 1.367, -9.787], [3.838, 10.934, -9.736], [5.784, 6.859, -9.642], [7.73, 10.925, -9.742], [1.958, 6.807, -9.566], [0.003, 5.531, -9.541], [3.889, 5.487, -9.538], [5.802, 2.672, -7.807], [1.918, 2.702, -7.787], [5.803, 8.252, -7.738], [1.947, 8.262, -7.721], [3.878, 9.629, -7.75], [0.002, 9.616, -7.756], [7.717, 4.062, -7.709], [3.872, 4.038, -7.7], [0.0, 0.004, -5.802], [5.802, 6.848, -5.817], [-0.005, 5.467, -5.801], [5.807, 1.367, -5.818], [3.87, 0.013, -5.798], [1.935, 6.844, -5.812], [3.87, 5.463, -5.803], [1.931, 1.371, -5.817], [1.935, 2.736, -3.869], [0.0, 9.576, -3.869], [1.935, 8.208, -3.869], [0.0, 4.104, -3.869], [5.804, 2.736, -3.869], [3.869, 9.576, -3.869], [5.804, 8.208, -3.869], [3.869, 4.104, -3.869], [3.869, 5.472, -1.935], [1.935, 1.368, -1.935], [3.869, 10.944, -1.935], [1.935, 6.84, -1.935], [0.0, 5.472, -1.935], [5.804, 1.368, -1.935], [0.0, 10.944, -1.935], [5.804, 6.84, -1.935], [5.804, 8.208, 0.0], [3.869, 4.104, 0.0], [5.804, 2.736, 0.0], [3.869, 9.576, 0.0], [1.935, 8.208, 0.0], [0.0, 4.104, 0.0], [1.935, 2.736, 0.0], [0.0, 9.576, 0.0], [0.0, 0.0, 1.935], [5.804, 6.84, 1.935], [0.0, 5.472, 1.935], [5.804, 1.368, 1.935], [3.869, 0.0, 1.935], [1.935, 6.84, 1.935], [3.869, 5.472, 1.935], [1.935, 1.368, 1.935], [1.935, 2.736, 3.869], [0.0, 9.576, 3.869], [1.935, 8.208, 3.869], [0.0, 4.104, 3.869], [5.804, 2.736, 3.869], [3.869, 9.576, 3.869], [5.804, 8.208, 3.869], [3.869, 4.104, 3.869], [3.86, 5.464, 5.801], [1.931, 1.369, 5.818], [3.862, 0.006, 5.802], [1.929, 6.847, 5.822], [-0.003, 5.464, 5.801], [5.795, 1.373, 5.817], [-0.005, 0.013, 5.797], [5.798, 6.842, 5.811], [-0.002, 4.049, 7.704], [3.844, 4.062, 7.714], [3.856, 9.613, 7.751], [-0.003, 9.618, 7.739], [5.8, 8.259, 7.72], [1.923, 8.246, 7.748], [5.786, 2.701, 7.79], [1.924, 2.675, 7.806], [0.003, 5.509, 9.538], [3.849, 5.548, 9.536], [5.806, 6.822, 9.578], [3.846, 10.913, 9.741], [7.708, 10.902, 9.733], [1.908, 6.882, 9.677], [5.782, 1.336, 9.774], [1.909, 1.343, 9.829], [3.923, 4.216, 11.426], [7.718, 4.2, 11.454], [3.853, 9.366, 11.55], [7.613, 9.427, 11.588], [5.751, 7.982, 11.619], [1.966, 2.936, 11.626], [5.815, 2.834, 11.625], [1.848, 8.082, 11.755], [7.571, 5.152, 13.578], [3.726, 4.914, 13.643], [7.31, 10.515, 13.653], [4.28, 10.035, 13.728], [1.761, 6.743, 13.804], [5.729, 7.015, 13.845], [2.139, 2.931, 13.984], [5.919, 2.336, 13.939], [1.903, 10.825, 14.092], [4.086, 2.799, 15.752], [7.628, 6.726, 15.74], [1.958, 4.781, 15.71], [2.68, 7.768, 15.841], [5.529, 8.724, 15.788], [6.15, 0.752, 15.8], [1.318, 1.711, 15.869], [6.899, 3.71, 15.831], [4.838, 5.788, 15.876], [3.357, 10.685, 16.009], [0.608, 9.764, 15.97], [3.159, 6.096, 16.953], [5.254, 4.094, 16.94], [7.36, 2.08, 16.959], [1.046, 8.047, 16.979], [2.438, 3.104, 16.982], [4.538, 1.124, 16.974], [0.334, 5.09, 16.973], [5.985, 7.087, 16.997], [3.872, 9.047, 17.033], [6.66, 10.057, 17.017], [1.728, 11.05, 17.121], [1.492, 6.394, 18.172], [5.696, 2.426, 18.176], [3.601, 4.411, 18.17], [0.782, 3.417, 18.178], [4.317, 7.424, 18.217], [7.12, 8.365, 18.188], [6.416, 5.41, 18.183], [2.912, 1.444, 18.243], [5.021, 10.372, 18.222], [0.064, 0.47, 18.239], [2.204, 9.378, 18.274], [2.656, 7.706, 19.456], [7.587, 6.73, 19.442], [4.777, 5.739, 19.444], [3.367, 10.723, 19.481], [0.543, 9.719, 19.471], [5.484, 8.719, 19.461], [4.066, 2.773, 19.446], [1.247, 1.779, 19.463], [6.163, 0.78, 19.465], [1.952, 4.745, 19.435], [6.878, 3.755, 19.438], [1.72, 11.06, 20.732], [6.644, 10.051, 20.718], [3.81, 9.048, 20.706], [2.415, 3.099, 20.71], [7.344, 2.104, 20.716], [4.533, 1.115, 20.716], [3.138, 6.08, 20.712], [0.307, 5.078, 20.708], [5.229, 4.086, 20.709], [1.023, 8.058, 20.728], [5.938, 7.061, 20.708], [2.174, 9.385, 21.914], [7.09, 8.382, 21.907], [4.285, 7.402, 21.917], [2.872, 1.434, 21.917], [0.052, 0.437, 21.912], [4.983, 10.383, 21.911], [3.574, 4.412, 21.91], [0.761, 3.43, 21.914], [5.685, 2.425, 21.909], [1.464, 6.39, 21.91], [6.394, 5.415, 21.911], [1.202, 1.76, 23.096], [6.147, 0.776, 23.117], [3.32, 10.705, 23.108], [1.928, 4.746, 23.111], [6.835, 3.75, 23.106], [4.024, 2.751, 23.102], [2.618, 7.716, 23.108], [7.548, 6.737, 23.126], [4.728, 5.73, 23.11], [0.509, 9.71, 23.088], [5.442, 8.711, 23.113], [1.681, 11.043, 24.354], [6.599, 10.037, 24.349], [3.796, 9.04, 24.358], [2.383, 3.101, 24.373], [7.31, 2.109, 24.367], [4.486, 1.097, 24.362], [3.091, 6.069, 24.384], [0.276, 5.084, 24.382], [5.199, 4.085, 24.38], [0.976, 8.049, 24.362], [5.9, 7.055, 24.378]]}}, {"contact_face": "(100)", "contact_strains_percent": [5.6, -0.5], "area_angstrom2": 84.7, "formula": "Al60N63P60Ti63", "electron_barrier_eV": 0.37, "hole_barrier_eV": 1.89, "interface_energy_J_per_m2": 2.33, "k_mesh": [4, 4, 1], "largest_force_eV_per_angstrom": 0.108, "relaxation_settled": true, "thickest_mixed_layer_angstrom": 0.0, "contact_atoms": 126, "contact_atoms_over_3.6_angstrom_from_the_semiconductors": 95, "structure_from_the_learned_potential": {"lattice_angstrom": [[7.738, 5.472, 0.0], [-7.738, 5.472, 0.0], [0.817, -4.303, 45.524]], "species": ["N", "N", "N", "N", "N", "N", "N", "N", "N", "Ti", "Ti", "Ti", "Ti", "Ti", "Ti", "Ti", "Ti", "Ti", "Ti", "Ti", "Ti", "Ti", "Ti", "Ti", "Ti", "Ti", "Ti", "N", "N", "N", "N", "N", "N", "N", "N", "N", "P", "P", "P", "P", "Al", "Al", "Al", "Al", "Al", "Al", "Al", "Al", "P", "P", "P", "P", "P", "P", "P", "P", "Al", "Al", "Al", "Al", "Al", "Al", "Al", "Al", "P", "P", "P", "P", "Al", "P", "Al", "P", "Al", "P", "Al", "P", "Al", "P", "Al", "P", "Al", "P", "Al", "P", "Al", "P", "Al", "P", "Al", "P", "Al", "P", "Al", "P", "Al", "P", "Al", "P", "Al", "P", "Al", "P", "Al", "P", "Al", "P", "Al", "P", "Al", "P", "Al", "P", "Al", "P", "Al", "P", "Al", "P", "Al", "P", "Al", "P", "Al", "P", "P", "P", "P", "P", "Al", "Al", "Al", "Al", "Al", "Al", "Al", "Al", "P", "P", "P", "P", "P", "P", "P", "P", "Al", "Al", "Al", "Al", "Al", "Al", "Al", "Al", "P", "P", "P", "P", "N", "N", "N", "N", "N", "N", "N", "N", "N", "Ti", "Ti", "Ti", "Ti", "Ti", "Ti", "Ti", "Ti", "Ti", "Ti", "Ti", "Ti", "Ti", "Ti", "Ti", "Ti", "Ti", "Ti", "N", "N", "N", "N", "N", "N", "N", "N", "N", "N", "N", "N", "N", "N", "N", "N", "N", "N", "Ti", "Ti", "Ti", "Ti", "Ti", "Ti", "Ti", "Ti", "Ti", "N", "N", "N", "N", "N", "N", "N", "N", "N", "Ti", "Ti", "Ti", "Ti", "Ti", "Ti", "Ti", "Ti", "Ti", "N", "N", "N", "N", "N", "N", "N", "N", "N", "Ti", "Ti", "Ti", "Ti", "Ti", "Ti", "Ti", "Ti", "Ti"], "cartesian_positions_angstrom": [[4.375, 5.035, -18.55], [-6.797, 5.643, -18.549], [-0.786, 8.69, -18.55], [-4.219, 3.826, -18.548], [0.077, 4.43, -18.547], [1.801, 6.862, -18.534], [-1.651, 2.002, -18.532], [2.645, 2.607, -18.533], [-2.492, 6.255, -18.531], [1.366, 8.977, -18.569], [0.488, 2.298, -18.567], [-0.344, 6.563, -18.566], [-2.953, 8.367, -18.566], [3.942, 7.167, -18.565], [6.526, 5.364, -18.567], [-4.635, 5.968, -18.564], [-2.073, 4.128, -18.558], [2.225, 4.742, -18.559], [0.082, 4.425, -16.592], [4.382, 5.02, -16.591], [-4.219, 3.833, -16.587], [-0.79, 8.698, -16.58], [-6.791, 5.633, -16.579], [2.622, 2.601, -16.52], [-2.476, 6.27, -16.512], [1.801, 6.877, -16.492], [-1.664, 2.005, -16.491], [-0.332, 6.56, -16.478], [3.94, 7.175, -16.476], [0.481, 2.317, -16.474], [-4.637, 5.933, -16.467], [-2.948, 8.409, -16.469], [6.532, 5.321, -16.463], [1.363, 9.013, -16.457], [2.225, 4.721, -16.44], [-2.07, 4.134, -16.433], [5.833, 6.98, -13.702], [1.929, 6.885, -13.695], [-1.922, 6.874, -13.68], [-5.742, 7.012, -13.675], [0.044, 0.405, -13.106], [3.899, 5.816, -13.108], [-3.866, 5.815, -13.051], [0.006, 5.763, -13.063], [-1.927, 8.199, -11.682], [1.925, 8.198, -11.683], [-1.932, 2.733, -11.649], [1.953, 2.732, -11.617], [0.009, 9.573, -11.623], [3.892, 4.089, -11.584], [-3.878, 4.066, -11.566], [0.011, 4.059, -11.534], [1.938, 6.848, -9.727], [-1.927, 6.852, -9.723], [5.812, 6.843, -9.709], [-5.792, 6.837, -9.69], [0.006, 10.943, -9.636], [3.877, 5.482, -9.625], [-3.859, 5.472, -9.615], [0.004, 5.483, -9.607], [1.939, 8.208, -7.75], [-1.934, 8.21, -7.747], [-1.927, 2.734, -7.738], [1.938, 2.737, -7.731], [0.004, 9.569, -7.739], [3.871, 4.102, -7.733], [-3.861, 4.094, -7.724], [0.004, 4.1, -7.72], [-3.865, 5.476, -5.787], [1.936, 6.843, -5.822], [0.002, 0.001, -5.792], [-1.932, 6.844, -5.822], [0.002, 5.48, -5.784], [-1.932, 1.365, -5.818], [3.869, 5.477, -5.789], [1.938, 1.365, -5.814], [-1.935, 8.208, -3.869], [-3.869, 4.104, -3.869], [1.935, 2.736, -3.869], [0.0, 9.576, -3.869], [1.935, 8.208, -3.869], [0.0, 4.104, -3.869], [-1.935, 2.736, -3.869], [3.869, 4.104, -3.869], [-7.738, 5.472, -1.935], [-1.935, 6.84, -1.935], [3.869, 5.472, -1.935], [1.935, 1.368, -1.935], [-3.869, 5.472, -1.935], [1.935, 6.84, -1.935], [0.0, 5.472, -1.935], [-1.935, 1.368, -1.935], [1.935, 2.736, 0.0], [0.0, 9.576, 0.0], [-1.935, 2.736, 0.0], [3.869, 4.104, 0.0], [-1.935, 8.208, 0.0], [-3.869, 4.104, 0.0], [1.935, 8.208, 0.0], [0.0, 4.104, 0.0], [3.869, 5.472, 1.935], [1.935, 1.368, 1.935], [0.0, 5.472, 1.935], [-1.935, 1.368, 1.935], [-7.738, 5.472, 1.935], [-1.935, 6.84, 1.935], [-3.869, 5.472, 1.935], [1.935, 6.84, 1.935], [-1.935, 2.736, 3.869], [3.869, 4.104, 3.869], [1.935, 8.208, 3.869], [0.0, 4.104, 3.869], [1.935, 2.736, 3.869], [0.0, 9.576, 3.869], [-1.935, 8.208, 3.869], [-3.869, 4.104, 3.869], [-0.004, 5.475, 5.786], [-1.937, 1.359, 5.816], [-3.87, 5.471, 5.79], [1.931, 6.837, 5.821], [3.864, 5.472, 5.791], [-5.806, 6.831, 5.812], [-0.003, -0.004, 5.795], [-1.938, 6.838, 5.819], [-0.006, 4.089, 7.718], [-3.871, 4.084, 7.724], [3.861, 4.092, 7.731], [-0.006, 9.559, 7.739], [1.928, 2.726, 7.732], [-1.937, 2.722, 7.741], [-1.944, 8.199, 7.748], [1.929, 8.197, 7.752], [-0.012, 5.467, 9.608], [-3.875, 5.456, 9.618], [3.86, 5.466, 9.627], [-0.009, 10.928, 9.639], [-5.808, 6.822, 9.689], [5.796, 6.827, 9.71], [-1.943, 6.837, 9.72], [1.923, 6.834, 9.727], [-0.014, 4.039, 11.532], [-3.902, 4.047, 11.569], [3.868, 4.069, 11.583], [-0.015, 9.553, 11.624], [1.929, 2.713, 11.619], [-1.958, 2.713, 11.651], [1.901, 8.178, 11.686], [-1.951, 8.179, 11.681], [-3.888, 5.804, 13.043], [-0.017, 5.751, 13.047], [3.876, 5.802, 13.096], [0.021, 0.389, 13.098], [-5.764, 6.995, 13.68], [-1.943, 6.857, 13.683], [1.906, 6.861, 13.697], [5.81, 6.957, 13.705], [-2.116, 4.089, 16.437], [2.178, 4.675, 16.443], [1.317, 8.968, 16.46], [6.484, 5.276, 16.467], [-2.996, 8.363, 16.474], [-4.684, 5.887, 16.471], [0.434, 2.269, 16.477], [3.894, 7.128, 16.478], [-0.378, 6.511, 16.481], [-1.71, 1.959, 16.494], [1.756, 6.832, 16.495], [-2.522, 6.224, 16.518], [2.574, 2.556, 16.522], [-6.837, 5.587, 16.584], [-0.839, 8.654, 16.582], [-4.266, 3.79, 16.59], [4.334, 4.974, 16.594], [0.035, 4.381, 16.594], [-2.12, 4.081, 18.562], [2.177, 4.694, 18.561], [-4.682, 5.921, 18.567], [-2.999, 8.32, 18.569], [-0.39, 6.517, 18.569], [6.478, 5.315, 18.57], [3.896, 7.121, 18.568], [0.441, 2.251, 18.57], [1.318, 8.93, 18.572], [-1.697, 1.955, 18.534], [-2.539, 6.209, 18.534], [2.598, 2.561, 18.535], [1.755, 6.816, 18.536], [0.03, 4.384, 18.549], [-0.834, 8.644, 18.552], [-4.267, 3.78, 18.551], [-6.844, 5.597, 18.552], [4.327, 4.989, 18.552], [1.322, 8.945, 20.677], [-4.697, 5.905, 20.676], [-2.98, 8.338, 20.676], [3.9, 7.121, 20.678], [-2.118, 4.082, 20.674], [-0.398, 6.513, 20.678], [6.478, 5.297, 20.677], [0.459, 2.258, 20.678], [2.18, 4.689, 20.674], [-1.692, 1.955, 20.641], [0.029, 4.387, 20.644], [1.75, 6.819, 20.642], [-6.852, 5.606, 20.644], [2.608, 2.561, 20.639], [4.325, 4.997, 20.646], [-4.267, 3.778, 20.644], [-2.551, 6.213, 20.64], [-0.829, 8.641, 20.644], [-4.268, 3.778, 22.764], [-2.547, 6.208, 22.762], [-0.829, 8.642, 22.764], [-1.688, 1.953, 22.764], [0.032, 4.385, 22.763], [1.752, 6.816, 22.763], [-6.846, 5.601, 22.764], [2.611, 2.561, 22.762], [4.331, 4.993, 22.764], [0.46, 2.259, 22.764], [2.18, 4.69, 22.764], [3.9, 7.124, 22.766], [-4.698, 5.907, 22.764], [-2.98, 8.338, 22.763], [6.479, 5.299, 22.765], [-2.12, 4.083, 22.764], [-0.399, 6.516, 22.764], [1.319, 8.946, 22.764], [-2.118, 4.082, 24.851], [-0.398, 6.513, 24.85], [1.321, 8.946, 24.849], [0.464, 2.257, 24.849], [2.183, 4.689, 24.85], [3.903, 7.121, 24.852], [-4.697, 5.904, 24.852], [-2.977, 8.337, 24.849], [6.482, 5.298, 24.853], [2.611, 2.563, 24.887], [4.333, 4.994, 24.885], [-1.689, 1.957, 24.89], [-2.551, 6.213, 24.884], [-0.83, 8.643, 24.888], [-6.848, 5.603, 24.886], [0.033, 4.385, 24.884], [1.749, 6.821, 24.886], [-4.268, 3.777, 24.889]]}, "structure_relaxed_in_r2scan": {"lattice_angstrom": [[7.738, 5.472, 0.0], [-7.738, 5.472, 0.0], [0.826, -4.291, 45.372]], "species": ["N", "N", "N", "N", "N", "N", "N", "N", "N", "Ti", "Ti", "Ti", "Ti", "Ti", "Ti", "Ti", "Ti", "Ti", "Ti", "Ti", "Ti", "Ti", "Ti", "Ti", "Ti", "Ti", "Ti", "N", "N", "N", "N", "N", "N", "N", "N", "N", "P", "P", "P", "P", "Al", "Al", "Al", "Al", "Al", "Al", "Al", "Al", "P", "P", "P", "P", "P", "P", "P", "P", "Al", "Al", "Al", "Al", "Al", "Al", "Al", "Al", "P", "P", "P", "P", "Al", "P", "Al", "P", "Al", "P", "Al", "P", "Al", "P", "Al", "P", "Al", "P", "Al", "P", "Al", "P", "Al", "P", "Al", "P", "Al", "P", "Al", "P", "Al", "P", "Al", "P", "Al", "P", "Al", "P", "Al", "P", "Al", "P", "Al", "P", "Al", "P", "Al", "P", "Al", "P", "Al", "P", "Al", "P", "Al", "P", "Al", "P", "Al", "P", "P", "P", "P", "P", "Al", "Al", "Al", "Al", "Al", "Al", "Al", "Al", "P", "P", "P", "P", "P", "P", "P", "P", "Al", "Al", "Al", "Al", "Al", "Al", "Al", "Al", "P", "P", "P", "P", "N", "N", "N", "N", "N", "N", "N", "N", "N", "Ti", "Ti", "Ti", "Ti", "Ti", "Ti", "Ti", "Ti", "Ti", "Ti", "Ti", "Ti", "Ti", "Ti", "Ti", "Ti", "Ti", "Ti", "N", "N", "N", "N", "N", "N", "N", "N", "N", "N", "N", "N", "N", "N", "N", "N", "N", "N", "Ti", "Ti", "Ti", "Ti", "Ti", "Ti", "Ti", "Ti", "Ti", "N", "N", "N", "N", "N", "N", "N", "N", "N", "Ti", "Ti", "Ti", "Ti", "Ti", "Ti", "Ti", "Ti", "Ti", "N", "N", "N", "N", "N", "N", "N", "N", "N", "Ti", "Ti", "Ti", "Ti", "Ti", "Ti", "Ti", "Ti", "Ti"], "cartesian_positions_angstrom": [[4.353, 5.014, -18.44], [-6.824, 5.623, -18.444], [-0.801, 8.676, -18.44], [-4.237, 3.81, -18.447], [0.065, 4.415, -18.449], [1.783, 6.845, -18.441], [-1.666, 1.982, -18.433], [2.625, 2.589, -18.429], [-2.512, 6.238, -18.439], [1.355, 8.952, -18.488], [0.47, 2.281, -18.495], [-0.367, 6.535, -18.487], [-2.974, 8.365, -18.492], [3.94, 7.116, -18.459], [6.479, 5.348, -18.472], [-4.64, 5.961, -18.477], [-2.095, 4.094, -18.476], [2.243, 4.73, -18.465], [0.091, 4.407, -16.497], [4.388, 4.928, -16.396], [-4.227, 3.814, -16.49], [-0.797, 8.667, -16.468], [-6.809, 5.616, -16.474], [2.577, 2.55, -16.392], [-2.5, 6.268, -16.414], [1.758, 6.894, -16.38], [-1.67, 2.013, -16.362], [-0.339, 6.543, -16.422], [3.916, 7.195, -16.421], [0.455, 2.302, -16.418], [-4.651, 5.911, -16.4], [-2.964, 8.376, -16.408], [6.508, 5.288, -16.366], [1.353, 8.99, -16.378], [2.164, 4.696, -16.382], [-2.09, 4.111, -16.358], [5.83, 7.021, -13.685], [1.973, 6.859, -13.686], [-1.898, 6.913, -13.701], [-5.74, 7.027, -13.73], [0.014, 0.413, -13.215], [3.948, 5.516, -13.671], [-3.852, 5.818, -13.168], [0.037, 5.756, -13.171], [-1.952, 8.244, -11.712], [1.938, 8.188, -11.743], [-1.917, 2.749, -11.688], [1.981, 2.777, -11.668], [0.021, 9.596, -11.672], [3.893, 4.158, -11.68], [-3.871, 4.096, -11.619], [0.019, 4.097, -11.56], [1.95, 6.877, -9.736], [-1.92, 6.877, -9.737], [5.815, 6.861, -9.723], [-5.791, 6.863, -9.72], [0.01, 10.956, -9.696], [3.88, 5.486, -9.72], [-3.855, 5.493, -9.674], [0.019, 5.508, -9.653], [1.946, 8.217, -7.775], [-1.934, 8.221, -7.773], [-1.923, 2.737, -7.766], [1.945, 2.746, -7.763], [0.008, 9.585, -7.761], [3.874, 4.124, -7.767], [-3.855, 4.114, -7.75], [0.008, 4.115, -7.739], [-3.863, 5.479, -5.807], [1.94, 6.853, -5.823], [0.004, 0.002, -5.813], [-1.931, 6.854, -5.823], [0.004, 5.481, -5.804], [-1.931, 1.374, -5.818], [3.871, 5.473, -5.815], [1.938, 1.377, -5.819], [-1.935, 8.208, -3.869], [-3.869, 4.104, -3.869], [1.935, 2.736, -3.869], [0.0, 9.576, -3.869], [1.935, 8.208, -3.869], [0.0, 4.104, -3.869], [-1.935, 2.736, -3.869], [3.869, 4.104, -3.869], [-7.738, 5.472, -1.935], [-1.935, 6.84, -1.935], [3.869, 5.472, -1.935], [1.935, 1.368, -1.935], [-3.869, 5.472, -1.935], [1.935, 6.84, -1.935], [0.0, 5.472, -1.935], [-1.935, 1.368, -1.935], [1.935, 2.736, 0.0], [0.0, 9.576, 0.0], [-1.935, 2.736, 0.0], [3.869, 4.104, 0.0], [-1.935, 8.208, 0.0], [-3.869, 4.104, 0.0], [1.935, 8.208, 0.0], [0.0, 4.104, 0.0], [3.869, 5.472, 1.935], [1.935, 1.368, 1.935], [0.0, 5.472, 1.935], [-1.935, 1.368, 1.935], [-7.738, 5.472, 1.935], [-1.935, 6.84, 1.935], [-3.869, 5.472, 1.935], [1.935, 6.84, 1.935], [-1.935, 2.736, 3.869], [3.869, 4.104, 3.869], [1.935, 8.208, 3.869], [0.0, 4.104, 3.869], [1.935, 2.736, 3.869], [0.0, 9.576, 3.869], [-1.935, 8.208, 3.869], [-3.869, 4.104, 3.869], [0.0, 5.478, 5.808], [-1.935, 1.373, 5.822], [-3.868, 5.476, 5.812], [1.936, 6.852, 5.827], [3.867, 5.47, 5.819], [-5.804, 6.847, 5.822], [-0.0, -0.0, 5.816], [-1.936, 6.852, 5.826], [0.001, 4.111, 7.746], [-3.862, 4.11, 7.756], [3.867, 4.121, 7.774], [0.001, 9.581, 7.766], [1.939, 2.741, 7.771], [-1.93, 2.732, 7.775], [-1.941, 8.216, 7.78], [1.939, 8.211, 7.784], [0.011, 5.5, 9.664], [-3.864, 5.484, 9.684], [3.872, 5.48, 9.732], [0.002, 10.949, 9.703], [-5.798, 6.858, 9.73], [5.807, 6.856, 9.736], [-1.929, 6.87, 9.746], [1.942, 6.872, 9.75], [0.008, 4.088, 11.574], [-3.877, 4.089, 11.634], [3.885, 4.153, 11.695], [0.014, 9.587, 11.679], [1.974, 2.769, 11.685], [-1.927, 2.735, 11.711], [1.931, 8.178, 11.764], [-1.961, 8.237, 11.724], [-3.859, 5.819, 13.176], [0.026, 5.764, 13.168], [3.939, 5.493, 13.702], [0.007, 0.407, 13.218], [-5.751, 7.018, 13.749], [-1.906, 6.914, 13.724], [1.964, 6.847, 13.714], [5.821, 7.003, 13.712], [-2.126, 4.074, 16.403], [2.13, 4.66, 16.426], [1.314, 8.953, 16.425], [6.475, 5.252, 16.415], [-3.0, 8.337, 16.454], [-4.691, 5.874, 16.446], [0.421, 2.261, 16.463], [3.88, 7.155, 16.467], [-0.376, 6.502, 16.469], [-1.701, 1.976, 16.408], [1.724, 6.855, 16.426], [-2.538, 6.228, 16.467], [2.544, 2.513, 16.439], [-6.852, 5.578, 16.528], [-0.836, 8.626, 16.513], [-4.265, 3.775, 16.536], [4.343, 4.898, 16.438], [0.051, 4.372, 16.547], [-2.133, 4.052, 18.523], [2.208, 4.691, 18.514], [-4.679, 5.923, 18.527], [-3.012, 8.333, 18.535], [-0.4, 6.502, 18.54], [6.438, 5.308, 18.523], [3.903, 7.08, 18.51], [0.436, 2.245, 18.541], [1.321, 8.916, 18.534], [-1.703, 1.944, 18.481], [-2.549, 6.201, 18.488], [2.59, 2.551, 18.478], [1.748, 6.808, 18.488], [0.03, 4.378, 18.498], [-0.839, 8.638, 18.488], [-4.273, 3.772, 18.495], [-6.861, 5.585, 18.493], [4.317, 4.978, 18.487], [1.316, 8.941, 20.631], [-4.705, 5.895, 20.627], [-2.988, 8.332, 20.627], [3.894, 7.112, 20.622], [-2.128, 4.078, 20.631], [-0.405, 6.501, 20.632], [6.464, 5.29, 20.627], [0.45, 2.248, 20.631], [2.172, 4.682, 20.628], [-1.695, 1.951, 20.608], [0.022, 4.376, 20.609], [1.742, 6.824, 20.609], [-6.865, 5.594, 20.598], [2.591, 2.54, 20.605], [4.314, 4.989, 20.621], [-4.275, 3.767, 20.605], [-2.556, 6.213, 20.599], [-0.825, 8.622, 20.602], [-4.276, 3.774, 22.708], [-2.557, 6.201, 22.707], [-0.838, 8.638, 22.708], [-1.698, 1.945, 22.714], [0.023, 4.381, 22.714], [1.74, 6.806, 22.718], [-6.859, 5.593, 22.709], [2.603, 2.556, 22.709], [4.323, 4.985, 22.719], [0.456, 2.25, 22.709], [2.172, 4.682, 22.714], [3.888, 7.116, 22.712], [-4.705, 5.906, 22.712], [-2.989, 8.332, 22.708], [6.468, 5.286, 22.712], [-2.127, 4.069, 22.715], [-0.41, 6.513, 22.712], [1.312, 8.932, 22.715], [-2.13, 4.079, 24.791], [-0.413, 6.503, 24.798], [1.312, 8.94, 24.791], [0.456, 2.25, 24.791], [2.177, 4.687, 24.792], [3.894, 7.112, 24.798], [-4.706, 5.894, 24.797], [-2.984, 8.331, 24.8], [6.472, 5.292, 24.793], [2.605, 2.562, 24.815], [4.324, 4.993, 24.817], [-1.694, 1.957, 24.823], [-2.568, 6.207, 24.803], [-0.833, 8.63, 24.815], [-6.857, 5.601, 24.811], [0.036, 4.368, 24.824], [1.734, 6.815, 24.824], [-4.284, 3.748, 24.819]]}}, {"contact_face": "(111)", "contact_strains_percent": [5.6, -3.0], "area_angstrom2": 63.5, "formula": "Al42N45P42Ti47", "electron_barrier_eV": 0.39, "hole_barrier_eV": 1.87, "interface_energy_J_per_m2": 2.04, "k_mesh": [6, 2, 1], "largest_force_eV_per_angstrom": 0.087, "relaxation_settled": true, "thickest_mixed_layer_angstrom": 0.0, "contact_atoms": 92, "contact_atoms_over_3.6_angstrom_from_the_semiconductors": 65, "structure_from_the_learned_potential": {"lattice_angstrom": [[0.0, 5.472, 0.0], [-11.608, 0.0, 0.0], [-2.55, -2.545, 41.802]], "species": ["Ti", "Ti", "Ti", "Ti", "Ti", "Ti", "Ti", "Ti", "N", "N", "N", "N", "N", "N", "N", "N", "Ti", "Ti", "Ti", "Ti", "Ti", "Ti", "Ti", "Ti", "N", "P", "P", "P", "Al", "Al", "Al", "Al", "Al", "Al", "P", "P", "P", "P", "P", "P", "Al", "Al", "Al", "Al", "Al", "Al", "P", "P", "P", "Al", "P", "Al", "P", "Al", "P", "Al", "P", "Al", "P", "Al", "P", "Al", "P", "Al", "P", "Al", "P", "Al", "P", "Al", "P", "Al", "P", "Al", "P", "Al", "P", "Al", "P", "Al", "P", "Al", "P", "Al", "P", "Al", "P", "Al", "P", "Al", "P", "P", "P", "Al", "Al", "P", "Al", "P", "Al", "P", "Al", "P", "Al", "Al", "Al", "Al", "P", "P", "P", "N", "N", "N", "N", "Ti", "Ti", "Ti", "Ti", "Ti", "Ti", "Ti", "N", "N", "N", "N", "N", "N", "N", "N", "Ti", "Ti", "Ti", "Ti", "Ti", "Ti", "Ti", "Ti", "N", "N", "N", "N", "N", "N", "N", "N", "Ti", "Ti", "Ti", "Ti", "Ti", "Ti", "Ti", "Ti", "N", "N", "N", "N", "N", "N", "N", "N", "Ti", "Ti", "Ti", "Ti", "Ti", "Ti", "Ti", "Ti", "N", "N", "N", "N", "N", "N", "N", "N"], "cartesian_positions_angstrom": [[-7.243, 1.587, -18.165], [-4.335, 1.59, -18.166], [-5.788, 4.332, -18.167], [-2.873, 4.296, -18.142], [-8.704, 4.291, -18.141], [-1.421, 1.608, -18.121], [-10.159, 1.604, -18.119], [-11.594, 4.31, -18.113], [-5.787, 2.493, -17.013], [-4.35, 5.253, -17.008], [-7.224, 5.249, -17.007], [-1.441, 5.227, -16.922], [-10.134, 5.226, -16.92], [-2.896, 2.507, -16.916], [-8.68, 2.504, -16.912], [-11.591, 2.519, -16.844], [-2.907, 0.679, -15.9], [-8.668, 0.675, -15.898], [-4.364, 3.47, -15.854], [-7.211, 3.468, -15.854], [-5.789, 0.704, -15.776], [0.015, 0.621, -15.756], [-10.174, 3.439, -15.678], [-1.404, 3.436, -15.676], [-11.591, 4.324, -14.62], [-5.791, 2.48, -14.038], [-9.743, 1.432, -13.751], [-1.828, 1.434, -13.752], [-3.714, 4.999, -13.721], [-7.856, 4.987, -13.722], [0.019, 5.42, -13.16], [-5.792, 2.852, -11.7], [-9.646, 2.678, -11.666], [-1.939, 2.679, -11.667], [-3.808, 4.131, -11.552], [-7.775, 4.128, -11.55], [-11.595, 3.988, -11.387], [-5.794, 1.385, -9.796], [-1.912, 1.363, -9.69], [-9.677, 1.362, -9.691], [-3.848, 5.507, -9.637], [-7.74, 5.506, -9.636], [-11.599, 5.458, -9.553], [-5.798, 2.727, -7.792], [-1.933, 2.746, -7.739], [-9.663, 2.746, -7.739], [-7.722, 4.105, -7.742], [-3.872, 4.106, -7.743], [-11.601, 4.098, -7.659], [0.003, 0.024, -5.762], [-1.942, 1.369, -5.816], [-7.728, 0.0, -5.796], [-9.659, 1.369, -5.816], [-3.874, 0.0, -5.796], [-5.8, 1.375, -5.838], [-9.673, 2.736, -3.869], [0.0, 4.104, -3.869], [-5.804, 2.736, -3.869], [-7.738, 4.104, -3.869], [-1.935, 2.736, -3.869], [-3.869, 4.104, -3.869], [-7.738, 0.0, -1.935], [-9.673, 1.368, -1.935], [-3.869, 0.0, -1.935], [-5.804, 1.368, -1.935], [0.0, 0.0, -1.935], [-1.935, 1.368, -1.935], [-5.804, 2.736, 0.0], [-7.738, 4.104, 0.0], [-1.935, 2.736, 0.0], [-3.869, 4.104, 0.0], [-9.673, 2.736, 0.0], [-11.608, 4.104, 0.0], [-3.869, 0.0, 1.935], [-5.804, 1.368, 1.935], [0.0, 0.0, 1.935], [-1.935, 1.368, 1.935], [-7.738, 0.0, 1.935], [-9.673, 1.368, 1.935], [-1.935, 2.736, 3.869], [-3.869, 4.104, 3.869], [-9.673, 2.736, 3.869], [-11.608, 4.104, 3.869], [-5.804, 2.736, 3.869], [-7.738, 4.104, 3.869], [0.004, -0.024, 5.835], [-1.924, 1.35, 5.784], [-7.759, -0.013, 5.811], [-9.685, 1.363, 5.814], [-3.865, -0.003, 5.797], [-5.813, 1.339, 5.766], [-3.867, 4.088, 7.744], [-7.759, 4.086, 7.771], [-5.816, 2.753, 7.629], [-1.926, 2.728, 7.681], [-11.607, 4.096, 7.84], [-9.691, 2.7, 7.756], [-5.812, 1.384, 9.52], [-3.904, 5.496, 9.651], [-1.953, 1.339, 9.586], [-7.702, 5.46, 9.71], [-9.694, 1.277, 9.679], [-0.056, 5.419, 9.844], [-5.71, 2.765, 11.375], [-2.186, 2.769, 11.404], [-9.353, 2.556, 11.589], [-7.604, 4.214, 11.74], [-3.952, 4.337, 11.748], [-0.419, 4.257, 12.035], [-10.873, 3.082, 12.582], [-5.497, 1.632, 12.803], [-2.347, 1.646, 12.838], [-8.572, 1.561, 12.922], [-5.421, 5.422, 13.845], [-3.97, 2.46, 13.863], [-2.343, 5.469, 13.877], [-6.967, 2.452, 13.928], [-8.426, 5.458, 14.01], [-1.026, 2.568, 14.057], [-9.831, 2.465, 14.224], [-5.435, 3.497, 15.01], [-3.956, 0.716, 15.023], [-2.481, 3.51, 15.041], [-6.906, 0.711, 15.084], [-8.387, 3.497, 15.118], [-1.07, 0.789, 15.15], [-9.798, 0.723, 15.234], [-11.251, 3.426, 15.309], [-8.3, 1.651, 16.434], [-6.877, 4.387, 16.281], [-11.269, 1.594, 16.417], [-9.822, 4.423, 16.354], [-2.573, 1.672, 16.34], [-1.062, 4.444, 16.31], [-5.43, 1.685, 16.269], [-3.972, 4.402, 16.24], [-6.855, 2.617, 17.554], [-5.423, 5.332, 17.509], [-9.779, 2.573, 17.607], [-8.319, 5.311, 17.571], [-1.112, 2.589, 17.581], [-11.249, 5.298, 17.604], [-3.999, 2.622, 17.529], [-2.549, 5.331, 17.535], [-9.788, 0.773, 18.799], [-8.326, 3.527, 18.78], [-1.098, 0.778, 18.785], [-11.247, 3.506, 18.79], [-3.988, 0.801, 18.751], [-2.548, 3.532, 18.761], [-6.873, 0.796, 18.764], [-5.429, 3.538, 18.754], [-8.328, 1.72, 19.992], [-6.872, 4.468, 19.984], [-11.249, 1.708, 20.004], [-9.788, 4.444, 20.0], [-2.542, 1.721, 19.991], [-1.097, 4.443, 19.998], [-5.425, 1.732, 19.982], [-3.984, 4.466, 19.983], [-11.252, 5.381, 21.199], [-9.793, 2.652, 21.19], [-2.538, 5.386, 21.208], [-1.094, 2.65, 21.211], [-5.424, 5.4, 21.186], [-3.982, 2.661, 21.201], [-8.334, 5.393, 21.185], [-6.876, 2.663, 21.179], [-9.793, 0.844, 22.41], [-8.334, 3.585, 22.403], [-1.091, 0.836, 22.435], [-11.251, 3.578, 22.427], [-3.977, 0.846, 22.431], [-2.535, 3.579, 22.444], [-6.876, 0.852, 22.406], [-5.422, 3.591, 22.421]]}, "structure_relaxed_in_r2scan": {"lattice_angstrom": [[0.0, 5.472, 0.0], [-11.608, 0.0, 0.0], [-2.544, -2.603, 41.839]], "species": ["Ti", "Ti", "Ti", "Ti", "Ti", "Ti", "Ti", "Ti", "N", "N", "N", "N", "N", "N", "N", "N", "Ti", "Ti", "Ti", "Ti", "Ti", "Ti", "Ti", "Ti", "N", "P", "P", "P", "Al", "Al", "Al", "Al", "Al", "Al", "P", "P", "P", "P", "P", "P", "Al", "Al", "Al", "Al", "Al", "Al", "P", "P", "P", "Al", "P", "Al", "P", "Al", "P", "Al", "P", "Al", "P", "Al", "P", "Al", "P", "Al", "P", "Al", "P", "Al", "P", "Al", "P", "Al", "P", "Al", "P", "Al", "P", "Al", "P", "Al", "P", "Al", "P", "Al", "P", "Al", "P", "Al", "P", "Al", "P", "P", "P", "Al", "Al", "P", "Al", "P", "Al", "P", "Al", "P", "Al", "Al", "Al", "Al", "P", "P", "P", "N", "N", "N", "N", "Ti", "Ti", "Ti", "Ti", "Ti", "Ti", "Ti", "N", "N", "N", "N", "N", "N", "N", "N", "Ti", "Ti", "Ti", "Ti", "Ti", "Ti", "Ti", "Ti", "N", "N", "N", "N", "N", "N", "N", "N", "Ti", "Ti", "Ti", "Ti", "Ti", "Ti", "Ti", "Ti", "N", "N", "N", "N", "N", "N", "N", "N", "Ti", "Ti", "Ti", "Ti", "Ti", "Ti", "Ti", "Ti", "N", "N", "N", "N", "N", "N", "N", "N"], "cartesian_positions_angstrom": [[-7.247, 1.534, -18.167], [-4.342, 1.541, -18.182], [-5.79, 4.284, -18.152], [-2.882, 4.207, -18.124], [-8.699, 4.202, -18.126], [-1.435, 1.569, -18.156], [-10.144, 1.568, -18.145], [-11.596, 4.263, -18.09], [-5.792, 2.448, -16.985], [-4.349, 5.196, -16.996], [-7.233, 5.193, -16.991], [-1.45, 5.199, -16.946], [-10.133, 5.198, -16.939], [-2.899, 2.464, -16.913], [-8.685, 2.464, -16.914], [-11.594, 2.474, -16.884], [-2.91, 0.636, -15.91], [-8.671, 0.636, -15.904], [-4.353, 3.398, -15.841], [-7.232, 3.397, -15.84], [-5.791, 0.662, -15.771], [0.008, 0.586, -15.769], [-10.174, 3.374, -15.693], [-1.407, 3.377, -15.695], [-11.598, 4.285, -14.665], [-5.791, 2.321, -13.977], [-9.762, 1.414, -13.756], [-1.826, 1.413, -13.759], [-3.865, 5.11, -13.709], [-7.733, 5.094, -13.708], [0.011, 5.383, -13.208], [-5.796, 2.848, -11.687], [-9.642, 2.7, -11.709], [-1.956, 2.7, -11.712], [-3.832, 4.156, -11.576], [-7.764, 4.151, -11.571], [-11.603, 3.999, -11.397], [-5.798, 1.399, -9.77], [-1.922, 1.39, -9.707], [-9.676, 1.389, -9.706], [-3.85, 5.517, -9.659], [-7.747, 5.517, -9.658], [-11.604, 5.485, -9.58], [-5.8, 2.741, -7.791], [-1.935, 2.756, -7.758], [-9.666, 2.756, -7.758], [-7.727, 4.12, -7.747], [-3.874, 4.12, -7.747], [-11.605, 4.113, -7.677], [0.002, 0.024, -5.777], [-1.941, 1.38, -5.817], [-7.731, 0.004, -5.804], [-9.663, 1.38, -5.817], [-3.873, 0.004, -5.804], [-5.802, 1.383, -5.83], [-9.673, 2.736, -3.869], [0.0, 4.104, -3.869], [-5.804, 2.736, -3.869], [-7.738, 4.104, -3.869], [-1.935, 2.736, -3.869], [-3.869, 4.104, -3.869], [-7.738, 0.0, -1.935], [-9.673, 1.368, -1.935], [-3.869, 0.0, -1.935], [-5.804, 1.368, -1.935], [0.0, 0.0, -1.935], [-1.935, 1.368, -1.935], [-5.804, 2.736, 0.0], [-7.738, 4.104, 0.0], [-1.935, 2.736, 0.0], [-3.869, 4.104, 0.0], [-9.673, 2.736, 0.0], [-11.608, 4.104, 0.0], [-3.869, 0.0, 1.935], [-5.804, 1.368, 1.935], [0.0, 0.0, 1.935], [-1.935, 1.368, 1.935], [-7.738, 0.0, 1.935], [-9.673, 1.368, 1.935], [-1.935, 2.736, 3.869], [-3.869, 4.104, 3.869], [-9.673, 2.736, 3.869], [-11.608, 4.104, 3.869], [-5.804, 2.736, 3.869], [-7.738, 4.104, 3.869], [0.009, -0.021, 5.843], [-1.922, 1.358, 5.784], [-7.756, -0.007, 5.818], [-9.682, 1.372, 5.808], [-3.86, 0.001, 5.809], [-5.809, 1.349, 5.768], [-3.859, 4.103, 7.751], [-7.752, 4.101, 7.768], [-5.807, 2.766, 7.643], [-1.918, 2.734, 7.696], [-11.604, 4.11, 7.835], [-9.685, 2.714, 7.757], [-5.808, 1.396, 9.528], [-3.896, 5.508, 9.679], [-1.948, 1.35, 9.595], [-7.699, 5.475, 9.722], [-9.692, 1.291, 9.661], [-0.051, 5.422, 9.869], [-5.72, 2.786, 11.392], [-2.187, 2.8, 11.41], [-9.349, 2.565, 11.587], [-7.624, 4.232, 11.739], [-3.968, 4.36, 11.764], [-0.415, 4.274, 12.033], [-10.884, 3.066, 12.557], [-5.492, 1.682, 12.836], [-2.358, 1.699, 12.856], [-8.55, 1.6, 12.93], [-5.419, 5.464, 13.882], [-3.949, 2.486, 13.878], [-2.351, 5.501, 13.923], [-6.992, 2.477, 13.934], [-8.434, 5.485, 14.024], [-1.013, 2.576, 14.074], [-9.838, 2.505, 14.218], [-5.439, 3.552, 15.029], [-3.961, 0.774, 15.052], [-2.483, 3.547, 15.057], [-6.9, 0.759, 15.104], [-8.384, 3.524, 15.132], [-1.062, 0.832, 15.168], [-9.801, 0.774, 15.246], [-11.245, 3.456, 15.308], [-8.302, 1.723, 16.415], [-6.897, 4.448, 16.292], [-11.257, 1.639, 16.437], [-9.826, 4.491, 16.318], [-2.573, 1.76, 16.328], [-1.048, 4.501, 16.281], [-5.435, 1.755, 16.248], [-3.948, 4.469, 16.259], [-6.855, 2.624, 17.573], [-5.424, 5.34, 17.53], [-9.774, 2.583, 17.624], [-8.332, 5.33, 17.585], [-1.11, 2.596, 17.598], [-11.249, 5.318, 17.618], [-4.001, 2.627, 17.549], [-2.537, 5.346, 17.547], [-9.781, 0.725, 18.839], [-8.337, 3.498, 18.815], [-1.107, 0.738, 18.818], [-11.242, 3.504, 18.816], [-3.992, 0.766, 18.783], [-2.53, 3.482, 18.812], [-6.865, 0.764, 18.788], [-5.426, 3.463, 18.809], [-8.327, 1.689, 20.014], [-6.878, 4.427, 20.003], [-11.246, 1.69, 20.012], [-9.787, 4.421, 20.019], [-2.542, 1.693, 20.012], [-1.09, 4.421, 20.018], [-5.426, 1.698, 20.003], [-3.981, 4.424, 20.0], [-11.245, 5.36, 21.193], [-9.792, 2.648, 21.196], [-2.531, 5.366, 21.203], [-1.091, 2.637, 21.217], [-5.428, 5.39, 21.158], [-3.982, 2.622, 21.22], [-8.337, 5.351, 21.201], [-6.863, 2.618, 21.208], [-9.793, 0.772, 22.438], [-8.333, 3.502, 22.431], [-1.088, 0.769, 22.457], [-11.244, 3.511, 22.452], [-3.978, 0.774, 22.453], [-2.534, 3.519, 22.464], [-6.876, 0.779, 22.435], [-5.427, 3.514, 22.444]]}}], "notes_on_the_results": {"notes": ["the search could add or remove atoms at the chemical potentials given, as if from a reservoir, and the interface energy includes what that gained; had the two crystals been their only source, with pure elements left over, the same cells would give 2.83 J/m², or less if those elements reacted in turn"]}, "run_times": ["structure search with the learned potential PET-MAD, 8 runs (100 to 318 atoms): 525 to 1,596 s each on 16 vCPUs (AMD EPYC).", "r²SCAN relaxation in our DFT code (318 atoms): 404 s on 60 vCPUs (Intel Xeon).", "r²SCAN single point in our DFT code (318 atoms): 524 s on 60 vCPUs (AMD EPYC).", "r²SCAN relaxation in our DFT code, 3 runs (176 to 246 atoms): 323 to 558 s each on 16 vCPUs (AMD EPYC).", "r²SCAN single point in our DFT code, 2 runs (176 to 243 atoms): 177 to 201 s each on 16 vCPUs (AMD EPYC).", "r²SCAN single point in our DFT code (246 atoms): 362 s on 60 vCPUs (Intel Xeon)."]}